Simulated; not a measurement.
{"property": "XPS core-level shifts at a defect", "host": "bixbyite In₂O₃", "formula": "In2O3", "space_group": "Ia-3", "defect": "Hg on a site of In", "symbol": "Hg_In(+1)", "charge": 1, "series": ["Core-level shifts of the host's atoms around a guest on a site of In in bixbyite In₂O₃"], "method": "Every value is calculated by DFT, and not measured, in the plane-wave PAW program VASP 6.6.1. The cell has 160 sites, on a lattice from r²SCAN in our DFT code, with one mean-value k-point, a cutoff of 410 eV and the PAW files Hg, In_d and O. The start is the lowest state of this charge in an earlier search of many sites, shapes and spins, in r²SCAN and HSE06. Its relaxation is in the meta-GGA r²SCAN, as a closed shell. That state's bonds, charges and core levels are used to choose at most three atoms, within 5.5 Å of the defect. On that structure, r²SCAN, the screened hybrid HSE06 and the GGA PBEsol give each one's binding energy as the difference of two total energies (ΔSCF), without and with a whole core hole. Its electron leaves the cell, the valence electrons relax, and the atoms and the other core electrons are held. The hole has no spin, and there is no spin–orbit coupling. Such an energy holds a constant of the PAW file, so only its shift is given, from a reference in the same supercell. Our own code aligns each cell with the perfect one by its far atoms' core levels, and takes out the potential of a charged defect's images, as Kumagai and Oba's point charges (Phys. Rev. B 89, 195205) in the crystal's calculated static permittivity. Bader charges are from critic2, with the smooth valence density summed in the whole density's basins, so they can differ from all-electron ones. The warm-ups start from neutral atoms' density, which in a charged cell draws a harmless warning from VASP's mixer (BRMIX).", "definitions": "A positive shift is to a higher binding energy. It's that between two peaks of one sample, with one Fermi level, in the limit of few defects. A defect that moves the Fermi level also moves all the peaks together, which isn't counted. A charged defect's own potential is counted, with no screening by free carriers or by a nearby defect of the other sign. The initial-state part is from the Kohn–Sham core level in the ground state, and the screening part is the rest, which is negative where the electrons screen the hole better than at the reference. The final state is the one that an SCF with a closed shell reached, and there are no satellites, widths or intensities. Few atoms lie beside a dilute defect, so a shift doesn't show that its peak could be seen. A small v is a vacancy.", "lab_check": "This method missed its lab check, whose mark was a mean miss of 25%. On 36 shifts of a host's atom with one or two known bonds changed, r²SCAN's mean miss was 0.63 eV, or 56% of the measured shifts' mean size (59% in HSE06 and 52% in PBEsol). Of the 34 that were measured at 0.3 eV or more, it gave 33 the right sign and 1 almost no shift, but it gave the smaller shift of Si–H in silicon the wrong sign. All are lines of O, C, Si, Ge or As, so no metal's line was checked, and none was measured at a lone defect in a bulk crystal. They are of the same bond at a surface, at an interface or in a film, where its strain, screening and charge differ. Our shift was too large in 13 of the 14 where our defect was charged (mostly O–H), and too small in 15 of the 22 where it was neutral. On 6 shifts between two forms of a guest, mostly in heavily doped or implanted samples, r²SCAN's mean miss was 2.55 eV (89%), with every sign right. Most of that miss is from two shifts in SiO₂ between forms of opposite charge, which it made about 2.5 times too large.", "known_error": "In our tests in r²SCAN, a cell about twice as large moved 35 shifts at 16 charged defects by a mean 0.02 eV (1.5% of their mean size) and at most 0.08, and 12 shifts at 6 neutral ones by a mean 0.04 eV (6%) and at most 0.15, at a deep defect in silicon. A cutoff of 600 eV with harder PAW files for the light elements moved 20 shifts by a mean 0.01 eV (0.7%). Like atoms' core levels in the perfect cells differ by up to 0.04 eV, and mostly by under 0.01, so a shift of under 0.1 eV means little. Searching 47 defects again, with three times the random moves, found a state that was over 0.1 eV lower at 5 of their 154 stable charges (3%), all in oxides.", "notes": ["Hg's PAW file holds its 5s and 5p shells frozen. It wasn't tested, but in our tests on gas molecules such files made W's and Pt's 4f shifts 31 and 4% larger than all-electron ΔSCF's in PySCF."], "lines": [{"line": "Hg 4f", "atom": "Hg1", "which": "the defect's own Hg", "neighbours_in_r²SCAN": "6 O at 2.04 to 2.47 Å", "Bader_charge_in_r²SCAN_e": 1.38, "against": "the line of Hg_In(-1) in the same crystal", "no_value": {"r²SCAN": "With the core hole, the far atoms feel about half of the usual charge or less, by a rough test of ours. So unless a filled defect level is only polarised, the valence band may have given the defect much of an electron, leaving a hole spread over the cell, whose energy this cell can't give."}}, {"line": "O 1s", "atom": "O2", "which": "the O whose bonds the defect changes most, or one of several such, which is on or near a site of its own, 2.0 Å from the nearest part of the defect", "neighbours_in_r²SCAN": "1 Hg at 2.04 Å and 3 In at 2.24 to 2.27 Å", "Bader_charge_in_r²SCAN_e": -1.05, "against": "the line of O in the perfect crystal", "no_value": {"r²SCAN": "With the core hole, the far atoms feel about half of the usual charge or less, by a rough test of ours. So unless a filled defect level is only polarised, the valence band may have given the defect much of an electron, leaving a hole spread over the cell, whose energy this cell can't give."}}, {"line": "In 3d", "atom": "In8", "which": "of the In at and around the defect, the one with the largest initial-state shift, which is on or near a site of its own, 3.4 Å from the nearest part of the defect", "neighbours_in_r²SCAN": "6 O at 2.11 to 2.27 Å", "Bader_charge_in_r²SCAN_e": 1.93, "against": "the line of In on the same kind of site in the perfect crystal", "shift_eV": {"r²SCAN": 0.45, "HSE06": 0.52, "PBEsol": 0.41}, "shift_from_the_mean_line_of_all_its_sites_eV": {"r²SCAN": 0.46, "HSE06": 0.53, "PBEsol": 0.42}, "agreement_between_methods": "The three methods agree on the sign. They span 0.11 eV, or 24% of their mean size.", "parts_in_r²SCAN_eV": {"initial_state": 0.52, "screening": -0.07}, "alignment_and_images_included_in_r²SCAN_eV": 0.21, "reference_sites_in_r²SCAN": [{"share": 0.25, "neighbours": "6 O at 2.18 Å", "Bader_charge_e": 1.94, "shift_from_the_mean_eV": -0.04}, {"is_this_atom's": true, "share": 0.75, "neighbours": "6 O at 2.13 to 2.23 Å", "Bader_charge_e": 1.93, "shift_from_the_mean_eV": 0.01}]}], "structure_in_r²SCAN": {"shape": "One Hg lies on a 6-fold site of In, with 6 O at 2.04 to 2.47 Å. The site of In that holds Hg is of kind 2 of 2, which has 6 O at 2.13 to 2.23 Å in the perfect crystal.", "largest_force_eV_per_Å": 0.04, "nearest_and_most_shifted_atoms": {"columns": "atom, x, y and z (Å from the defect's middle), Bader charge (e), and initial-state shift (eV; Hg 4f, In 3d and O 1s) from its own site in the perfect crystal, or for one of the defect's own atoms from its reference", "rows": ["Hg1 0.000 0.000 0.000 +1.38 +3.85", "O2 -0.962 1.092 1.432 -1.05 +1.66", "O3 0.963 -1.095 1.433 -1.05 +1.64", "O4 1.319 -1.112 -1.272 -1.08 +1.45", "O5 -1.326 1.112 -1.272 -1.09 +1.41", "O6 1.452 1.726 -1.001 -1.25 -0.07", "O7 -1.455 -1.727 -1.000 -1.25 -0.08", "In8 2.210 -2.557 0.227 +1.93 +0.52", "In9 -2.212 2.555 0.226 +1.93 +0.52", "In10 2.535 0.412 -2.315 +1.93 +0.25", "In11 -2.538 -0.412 -2.315 +1.93 +0.25", "In12 0.049 2.567 -2.331 +1.94 +0.25", "In13 -0.053 -2.569 -2.331 +1.94 +0.25", "In14 0.029 2.573 2.795 +1.94 +0.44", "In15 -0.031 -2.574 2.795 +1.94 +0.43", "In16 2.595 -0.303 2.799 +1.93 +0.42", "O17 -1.349 1.561 4.133 -1.27 +0.47", "O18 1.347 -1.563 4.134 -1.27 +0.46"]}, "references": {"Hg_In(-1)": "One Hg lies on a 6-fold site of In, with 6 O at 2.25 to 2.41 Å. The site of In that holds Hg is of kind 2 of 2, which has 6 O at 2.13 to 2.23 Å in the perfect crystal."}, "primitive_cell_Å": ["5.0785 5.0785 5.0785", "5.0785 -5.0785 -5.0785", "-5.0785 5.0785 -5.0785"], "supercell_matrix": [[-1, 1, 0], [-1, -1, -2], [-1, -2, -1]], "nearest_image_Å": 14.4}, "run_times": ["r²SCAN relaxation in VASP, with core levels and a triplet's single point, 2 runs (160 atoms): 1,501 to 1,610 s each on 16 vCPUs (AMD EPYC, Intel Xeon).", "r²SCAN relaxation of the perfect cell in VASP, with core levels and Bader charges (160 atoms): 545 s on 16 vCPUs (AMD EPYC).", "r²SCAN single point in VASP, and its Bader charges in critic2, 3 runs (160 atoms): 460 to 965 s each on 16 vCPUs (AMD EPYC).", "r²SCAN single points without a core hole and with each, in VASP, from a semilocal warm-up, 4 runs (160 atoms): 784 to 3,569 s each on 16 vCPUs (AMD EPYC, Intel Xeon).", "HSE06 single point without a core hole, in VASP, from a semilocal warm-up, 2 runs (160 atoms): 1,614 to 2,320 s each on 16 vCPUs (AMD EPYC, Intel Xeon).", "HSE06 single point with a core hole, in VASP, from a semilocal warm-up, 3 runs (160 atoms): 1,408 to 2,491 s each on 16 vCPUs (AMD EPYC, Intel Xeon).", "PBEsol single points without a core hole and with each, in VASP, from a semilocal warm-up, 2 runs (160 atoms): 1,126 to 1,198 s each on 16 vCPUs (AMD EPYC).", "PBEsol single point without a core hole, in VASP, from a semilocal warm-up (160 atoms): 215 s on 16 vCPUs (AMD EPYC)."]}